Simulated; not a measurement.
{"formula": "Ti2SnC", "space_group": "P6_3/mmc", "property": "a first look at the mean thermal expansion and, from orthorhombic up, each axis's", "method": {"name": "quasi-harmonic phonons in a learned potential, starting from the crystal as relaxed in r²SCAN", "program": "the learned potential PET-MAD", "settings": {"potential": "PET-MAD"}, "run_in": "PET-MAD", "by_quantity": ["bulk modulus: PET-MAD, Reuss's bound at 300 K, on a structure that the potential relaxed and DFT didn't", "Grüneisen parameter: PET-MAD, quasi-harmonic to first order, on a structure that the potential relaxed and DFT didn't, at 300 K", "heat capacity: PET-MAD, quasi-harmonic to first order, at constant pressure, on a structure that the potential relaxed and DFT didn't, at 300 K", "linear thermal expansion: PET-MAD, quasi-harmonic to first order, on a structure that the potential relaxed and DFT didn't, at 300 K; a mean over directions", "mean linear thermal expansion: PET-MAD, quasi-harmonic to first order, on a structure that the potential relaxed and DFT didn't; a mean over directions"], "in_general": "The potential, not DFT, relaxes the crystal, whose phonons are calculated with it pulled and pushed. Grüneisen's relation gives the expansion, at the volume of 0 K. A potential's phonons can change erratically with strain. Which axis expands most is often wrong. The potential gives the forces and stresses. Our own scripts relax the crystal and take its compliance and force constants by finite differences, phonopy interpolates those, and the scripts sum over the modes.", "caveats": ["This first-order formula was chosen here over the full quasi-harmonic one because it matched measured expansions better, and this crystal may have been among those compared."]}, "notes": ["Thermal expansion, quasi-harmonic to first order, in the learned potential PET-MAD, which learned r²SCAN. The potential itself relaxed the crystal, to 14.97 Å³ per atom, and every value here is for that structure, which DFT didn't relax. The phonons are on a dense mesh, with the crystal pulled and pushed a little. The axes are those of its cell in P6_3/mmc, with a = 3.17 and c = 13.81 Å. The values along them are very unsure: the length of our pulls alone can part two equivalent directions by 10 × 10⁻⁶/K, as it did when hcp Zr was treated as orthorhombic. It leaves out electrons, spins, defects, melting and other changes of phase, and any anharmonicity beyond the modes' shift with strain."], "structure": {"cell": {"a": 3.163, "c": 13.737}, "sites": [["Ti", "4f", "1/3", "2/3", 0.5809], ["Sn", "2c", "1/3", "2/3", 0.25], ["C", "2a", 0, 0, 0]], "relaxed_in": "r²SCAN", "starting_structure": "a calculated one from the Materials Project"}, "values": {"mean_linear_thermal_expansion_at_300_K_by_a_learned_potential_in_10⁻⁶/K": 8.4, "mean_linear_thermal_expansion_from_300_to_1000_K_by_a_learned_potential_in_10⁻⁶/K": 9.2, "mean_Grüneisen_parameter_at_300_K_by_a_learned_potential": 1.25, "thermal_pressure_coefficient_at_300_K_by_a_learned_potential_in_MPa/K": 2.89, "Reuss_bulk_modulus_at_300_K_by_a_learned_potential_in_GPa": "112.9 (and 116.6 at 0 K without vibrations)", "heat_capacity_at_constant_pressure_at_300_K_by_a_learned_potential_in_J/(K·mol_of_atoms)": 21.1, "thermal_expansion_along_a_at_300_K_by_a_learned_potential_in_10⁻⁶/K": 9.1, "thermal_expansion_along_b_at_300_K_by_a_learned_potential_in_10⁻⁶/K": 9.1, "thermal_expansion_along_c_at_300_K_by_a_learned_potential_in_10⁻⁶/K": 6.9}, "notes_on_the_results": {"notes": ["At 300 K the mean linear coefficient is 8.4 × 10⁻⁶/K: 9.1 across c and 6.9 along c. The mean coefficient is 4.9 at 100 K, 7.4 at 200 K, 8.9 at 400 K, 9.1 at 500 K, 9.3 at 700 K, 9.5 at 1000 K and 9.5 at 1300 K, and averages 9.2 from 300 to 1000 K. The modes and the stiffness are kept as at 0 K, so a real crystal's coefficient usually rises further when hot.", "At 300 K the coefficient is the mean Grüneisen parameter, 1.25, times the heat capacity, 2.30 J/(K cm³), over three times the bulk modulus, 114.8 GPa by Reuss's bound, all at the volume that zero-point motion gives at 0 K. The first two multiply to the thermal pressure coefficient, by which the pressure rises at fixed volume: 2.89 MPa/K.", "The lowest third of the modes, at 121 cm⁻¹ on average and with 73% of their kinetic energy on Sn, have a Grüneisen parameter of 1.67, and add 4.3 × 10⁻⁶/K to the mean coefficient. For the middle third (239 cm⁻¹, 95% on Ti) those are 1.10 and 2.6, and for the highest (490 cm⁻¹, 70% on C) 0.85 and 1.4.", "If the cell were held, the thermal pressure would grow by 3.04 across c and 2.60 along c, in MPa/K. The compliances that turn that into strain, at the volume of 0 K, are S₁₁ + S₁₂ = 3.82, S₁₃ = −0.95 and S₃₃ = 4.88 per TPa.", "Zero-point motion changes the static crystal's volume by +0.50%, and warming to 300 K by a further +0.50%. That takes the bulk modulus from the static crystal's 116.6 GPa to 112.9. The heat capacity at 300 K is 20.9 J/(K·mol of atoms) at constant volume, and 21.1 at constant pressure."], "on_the_method": {"caveats": ["The phonons are on a dense mesh, with the crystal pulled and pushed a little. The axes are those of its cell in P6_3/mmc, with a = 3.17 and c = 13.81 Å. The values along them are very unsure: the length of our pulls alone can part two equivalent directions by 10 × 10⁻⁶/K, as it did when hcp Zr was treated as orthorhombic. It leaves out electrons, spins, defects, melting and other changes of phase, and any anharmonicity beyond the modes' shift with strain."]}}, "run_times": {"this_calculation": ["The learned potential PET-MAD, relaxation (8 atoms): 11 s on 4 vCPUs (AMD EPYC).", "The learned potential PET-MAD, relaxation, and quasi-harmonic phonons in supercells (8-atom unit cell): 1.8 min on 4 vCPUs (AMD EPYC).", "Together these used 7.9 vCPU-minutes."]}}